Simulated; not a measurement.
{"subject": "A step of wet etching: the Si–Ge bond of Si(OH)₃–GeH₃, attacked in water by OH⁻, with 3 further water molecules", "context": "The cluster is a free molecule that stands for one site of SiGe, with no lattice to hold it. The etchant is met in TMAH, KOH and ammonia baths. Clusters and etchants are crossed systematically, so this needn't be a workable etch, and one step's rate isn't a film's etch rate.", "cluster_smiles": "O[Si:1](O)(O)[GeH3:2]", "etchant_smiles": "[OH-:3]", "numbered_atoms": "1 is the centre, 2 leaves it, and 3 or an atom like it attacks. Protons on N, O, S and halogens are free to move, so the names are of the starting forms.", "total_charge": -1, "method": {"search": "A learned potential (OrbMol-v2), with a correction for the solvent that we fitted to DFT, searched at random for the complexes, intermediates and saddles, with protons passing directly or by way of the other molecules. It kept only paths on which the named etchant breaks the named bond, though a water may bind the centre too, and which leave the cluster's other bonds whole. So an attack by another of the molecules, on another bond or on a capping group may be faster. Most of that search ran on a quicker network that we taught to copy the potential, which then refined the lowest. All structures are closed shells, so no path by way of radicals, or of the solid's own electrons and holes, was searched.", "structures_and_vibrations": "B3LYP-D4 in PySCF, in a C-PCM continuum of water with SMD's radii (but at least 2 Å for metals), then converged the lowest candidates, followed each saddle downhill to both its ends by relaxations in short steps, and gave the vibrations, by differences of its forces. Its basis is def2-SVP on H to F, and def2-TZVP on heavier atoms without the main groups' f functions, with diffuse functions on N, chalcogens and halogens. Every structure, vibration and energy here is from DFT or beyond. ", "energies": "Final energies are single points by PySCF, in the def2-TZVPD basis with density fitting, in SMD's continuum of water at 25 °C, with SMD18's radii for Br and I and at least 2 Å for each metal. Elements past Kr have def2's scalar-relativistic core potentials, and there is no other relativity, no spin–orbit coupling and no counterpoise correction. The second continuum is C-PCM, with 1.2 times the van der Waals radii (1.32 Å for H, and at least 2.4 Å for metals) and no surface tensions. The values in a vacuum are on the same structures. There most ions with two or more negative charges don't bind their last electrons, which only the basis holds in. CCSD(T) is a composite estimate of its basis limit in a vacuum, with ωB97M-V's solvation energy added: Hartree–Fock in quadruple zeta, MP2's correlation extrapolated from triple and quadruple zeta (both by PySCF), and Psi4's DLPNO-CCSD(T) less its local MP2 in triple zeta, with its normal cut-offs, but for a tight one on pairs and looser ones on triples. The bases are jun-cc-pV(n+d)Z for H, B to F and Al to Cl, cc-pwCVnZ for the d block, and aug-cc-pwCVnZ less its highest diffuse shell for the heavier p block, with core potentials from Cu on. The d block's outer cores and the heavier p block's d shells are correlated, and other cores are frozen. On 14 small reactions of ours, the local approximation was 0.014 eV (0.6% of their mean size) from canonical CCSD(T) on average, and at most 0.04 eV (3%), and bound every complex a little too weakly.", "charges_and_bond_orders": "Charges, Wiberg's bond orders (both in intrinsic atomic orbitals) and frontier levels are ωB97M-V's in SMD. Atoms are numbered by their lines in that point's own structure, and angles are in degrees.", "free_energies": "A free energy adds to each method's energy the zero-point and thermal terms of a rigid rotor and harmonic oscillator, with Grimme's free-rotor entropy for soft modes, at 1 mol/L. Each state is the lowest arrangement that was found for it, with no symmetry number or entropy of conformers, so values are for one bond. Changes of conformer and of hydrogen bonds, the moves of protons away from an intermediate's centre or within the reactants' and products' complexes, and a metal's uptake of water are all taken to be fast.", "barriers_and_rates": "The barrier is the largest rise in free energy along the path, from the separate reactants, their complex, or any intermediate that is reached before that rise's top. B3LYP-D4, with estimated thermal terms, judges which minima off the path are so reached. But where such a minimum seemed deep enough to raise the barrier, and its way in lay within about 30 kJ/mol of that top, ωB97M-V at 25 °C settles it for all methods. Every method's barrier is along the path that is lowest by ωB97M-V, which needn't be its own lowest. Rates are Eyring's, with no tunnelling or recrossing. The continuum is that of pure water at 25 °C at every temperature, which is a rough stand-in for a hot or concentrated bath, and its own entropy is counted in the energy. Bringing molecules together costs a gas's entropy here, so a barrier from the separate reactants probably grows too fast with temperature, by roughly 15 kJ/mol in 100 K, and these rates give no reliable activation energy."}, "known_errors": "These calculations missed their check against measurements, in every method. On 31 measured rates of molecules in water, ωB97M-V's barriers are 13 kJ/mol (17%) off on average, which is over a hundredfold in rate. It orders 49 of 53 clearly different pairs of molecules' rates rightly, but its differences are about as far off as the measured ones are large. Against 19 etch rates of Si, Ge and their compounds, each taken as one site's barrier, it's 27 kJ/mol (30%) off, and orders only 16 of 21 clear pairs rightly, so it doesn't predict selectivities. Its 22 activation energies are 30 kJ/mol (51%) too low on average. No molecule tested an oxidation, fluoride's attack on Si, or any bond of Si or Ge but Si–O, and nothing tested HfO₂, ZrO₂, a low-k film or any III–V compound but AlN. For bonds of Ge, ωB97M-V rightly makes SiGe slower than Si in TMAH, but with a barrier 40 kJ/mol (46%) too high. That of Ge in H₂O₂ is 57 (83%) too high, which wrongly makes it slower than Si there, though it really etches far faster. Water's own path also runs in such a bath, so a barrier above water's doesn't mean that this etchant slows the step. In our own tests, three new searches in place of the one, with an earlier and less thorough way of following them up, moved 102 barriers by 4 kJ/mol (6%) on average, 13 of them by over 10, and by at most 26. Converging and vibrating the structures again in a triple-zeta basis on every atom moved 21 smaller cases' barriers by 1.2 kJ/mol (1.4%) on average, and by at most 4. The forces leave out the grid's response. Adding it, on a finer grid, moved 34 structures' free energies by 0.3 kJ/mol on average (0.4% of a typical barrier), and by at most 3.", "separate_reactants": {"about": "The zero of every level is the cluster alone at 1 mol/L, and the etchant together with its waters at 1 mol/L, each in the continuum.", "cluster": {"centre": "Si2", "centre's_charge": 1.61, "centre's_neighbours": [{"atoms": "Si2–Ge5", "group": "GeH₃, which leaves", "length_ang": 2.386, "bond_order": 0.88, "charge": 0.12}, {"atoms": "Si2–O1", "group": "OH", "length_ang": 1.647, "bond_order": 0.74, "charge": -0.92, "hydrogen_bonds_accepted": 0, "angle_from_the_leaving_atom": 112}, {"atoms": "Si2–O3", "group": "OH", "length_ang": 1.647, "bond_order": 0.74, "charge": -0.92, "hydrogen_bonds_accepted": 0, "angle_from_the_leaving_atom": 112}, {"atoms": "Si2–O4", "group": "OH", "length_ang": 1.647, "bond_order": 0.74, "charge": -0.92, "hydrogen_bonds_accepted": 0, "angle_from_the_leaving_atom": 112}], "highest_filled_eV": -9.786, "lowest_empty_eV": 0.733}, "etchant_with_its_waters": {"molecules": "OH⁻ + 3 H₂O", "highest_filled_eV": -9.85}}, "mechanism": "associative: the centre takes a new group, and the bond breaks afterwards", "lowest_path_found": [{"point": "the reactants' complex", "molecules": "GeSiH₅O₃⁻ + 4 H₂O", "free_energy_at_25_C_kJ_per_mol": {"ωB97M-V": -15.6, "PBE0-D3(BJ)": -18.5, "r²SCAN-D4": -22.3, "LC-ωPBE-D3(BJ)": -10.3, "ωB97M-V in C-PCM": -24.7}, "energy_without_thermal_terms_by_ωB97M-V_kJ_per_mol": -87.9, "centre": "Si2", "centre's_charge": 1.58, "centre's_neighbours": [{"atoms": "Si2–Ge5", "group": "GeH₃, which leaves", "length_ang": 2.401, "bond_order": 0.81, "charge": 0.03}, {"atoms": "Si2–O1", "group": "OH", "length_ang": 1.66, "bond_order": 0.72, "charge": -0.95, "hydrogen_bonds_accepted": 0, "angle_from_the_leaving_atom": 109}, {"atoms": "Si2–O3", "group": "OH", "length_ang": 1.66, "bond_order": 0.72, "charge": -0.95, "hydrogen_bonds_accepted": 0, "angle_from_the_leaving_atom": 109}, {"atoms": "Si2–O4", "group": "O", "length_ang": 1.596, "bond_order": 0.93, "charge": -1.08, "hydrogen_bonds_accepted": 2, "angle_from_the_leaving_atom": 109}], "imaginary_modes_counted_as_real_per_cm": ["7i"]}, {"point": "saddle 1", "what": "Between the two ends of its descents, Si2–O7 forms and H10 moves from O7 to O1.", "unstable_mode_per_cm": "133i", "that_mode_mostly_changes": ["Si2–O7"], "free_energy_at_25_C_kJ_per_mol": {"ωB97M-V": 35.8, "PBE0-D3(BJ)": 40.8, "r²SCAN-D4": 32.7, "LC-ωPBE-D3(BJ)": 44.7, "ωB97M-V in C-PCM": 29.1}, "energy_without_thermal_terms_by_ωB97M-V_kJ_per_mol": -43.0, "centre": "Si2", "centre's_charge": 1.56, "centre's_neighbours": [{"atoms": "Si2–Ge5", "group": "GeH₃, which leaves", "length_ang": 2.378, "bond_order": 0.88, "charge": 0.13}, {"atoms": "Si2–O1", "group": "OH", "length_ang": 1.668, "bond_order": 0.71, "charge": -0.92, "hydrogen_bonds_accepted": 0, "angle_from_the_leaving_atom": 119}, {"atoms": "Si2–O3", "group": "OH", "length_ang": 1.686, "bond_order": 0.68, "charge": -0.94, "hydrogen_bonds_accepted": 0, "angle_from_the_leaving_atom": 99}, {"atoms": "Si2–O4", "group": "OH", "length_ang": 1.649, "bond_order": 0.75, "charge": -0.93, "hydrogen_bonds_accepted": 0, "angle_from_the_leaving_atom": 117}, {"atoms": "Si2–O7", "group": "OH", "length_ang": 2.467, "bond_order": 0.17, "charge": -0.91, "hydrogen_bonds_accepted": 2, "angle_from_the_leaving_atom": 78}]}, {"point": "intermediate 1", "what": "an adduct", "molecules": "GeSiH₇O₄⁻ + 3 H₂O", "free_energy_at_25_C_kJ_per_mol": {"ωB97M-V": 1.8, "PBE0-D3(BJ)": 11.4, "r²SCAN-D4": 5.8, "LC-ωPBE-D3(BJ)": 15.2, "ωB97M-V in C-PCM": -2.8}, "energy_without_thermal_terms_by_ωB97M-V_kJ_per_mol": -81.7, "centre": "Si2", "centre's_charge": 1.63, "centre's_neighbours": [{"atoms": "Si2–Ge5", "group": "GeH₃, which leaves", "length_ang": 2.521, "bond_order": 0.7, "charge": -0.03}, {"atoms": "Si2–O1", "group": "OH", "length_ang": 1.707, "bond_order": 0.65, "charge": -0.9, "hydrogen_bonds_accepted": 1, "angle_from_the_leaving_atom": 86}, {"atoms": "Si2–O3", "group": "OH", "length_ang": 1.712, "bond_order": 0.64, "charge": -0.89, "hydrogen_bonds_accepted": 1, "angle_from_the_leaving_atom": 87}, {"atoms": "Si2–O4", "group": "OH", "length_ang": 1.694, "bond_order": 0.69, "charge": -0.92, "hydrogen_bonds_accepted": 0, "angle_from_the_leaving_atom": 94}, {"atoms": "Si2–O6", "group": "OH", "length_ang": 1.764, "bond_order": 0.56, "charge": -0.92, "hydrogen_bonds_accepted": 1, "angle_from_the_leaving_atom": 175}]}, {"point": "saddle 2", "what": "Between the two ends of its descents, Si2–Ge5 breaks.", "unstable_mode_per_cm": "132i", "that_mode_mostly_changes": ["Si2–Ge5"], "free_energy_at_25_C_kJ_per_mol": {"ωB97M-V": 1.9, "PBE0-D3(BJ)": 12.0, "r²SCAN-D4": 6.9, "LC-ωPBE-D3(BJ)": 25.0, "ωB97M-V in C-PCM": -4.8}, "energy_without_thermal_terms_by_ωB97M-V_kJ_per_mol": -75.5, "centre": "Si2", "centre's_charge": 1.8, "centre's_neighbours": [{"atoms": "Si2–Ge5", "group": "GeH₃, which leaves", "length_ang": 2.953, "bond_order": 0.37, "charge": -0.27}, {"atoms": "Si2–O1", "group": "OH", "length_ang": 1.672, "bond_order": 0.7, "charge": -0.89, "hydrogen_bonds_accepted": 1, "angle_from_the_leaving_atom": 84}, {"atoms": "Si2–O3", "group": "OH", "length_ang": 1.672, "bond_order": 0.68, "charge": -0.88, "hydrogen_bonds_accepted": 1, "angle_from_the_leaving_atom": 80}, {"atoms": "Si2–O4", "group": "OH", "length_ang": 1.66, "bond_order": 0.74, "charge": -0.91, "hydrogen_bonds_accepted": 0, "angle_from_the_leaving_atom": 86}, {"atoms": "Si2–O6", "group": "OH", "length_ang": 1.696, "bond_order": 0.64, "charge": -0.91, "hydrogen_bonds_accepted": 1, "angle_from_the_leaving_atom": 175}]}, {"point": "intermediate 2", "what": "an intermediate with the bond broken and a new group on the centre", "molecules": "SiH₄O₄ + GeH₃⁻ + 3 H₂O", "free_energy_at_25_C_kJ_per_mol": {"ωB97M-V": -46.3, "PBE0-D3(BJ)": -38.2, "r²SCAN-D4": -46.4, "LC-ωPBE-D3(BJ)": -19.3, "ωB97M-V in C-PCM": -56.7}, "energy_without_thermal_terms_by_ωB97M-V_kJ_per_mol": -120.3, "centre": "Si2", "centre's_charge": 1.93, "centre's_neighbours": [{"atoms": "Si2–Ge5", "group": "GeH₃, which leaves", "length_ang": 4.217, "bond_order": 0, "charge": -0.38}, {"atoms": "Si2–O1", "group": "OH", "length_ang": 1.631, "bond_order": 0.77, "charge": -0.95, "hydrogen_bonds_accepted": 0, "angle_from_the_leaving_atom": 152}, {"atoms": "Si2–O3", "group": "OH", "length_ang": 1.64, "bond_order": 0.74, "charge": -0.92, "hydrogen_bonds_accepted": 0, "angle_from_the_leaving_atom": 95}, {"atoms": "Si2–O4", "group": "OH", "length_ang": 1.631, "bond_order": 0.76, "charge": -0.95, "hydrogen_bonds_accepted": 0, "angle_from_the_leaving_atom": 75}, {"atoms": "Si2–O7", "group": "OH", "length_ang": 1.647, "bond_order": 0.72, "charge": -0.91, "hydrogen_bonds_accepted": 1, "angle_from_the_leaving_atom": 47}]}, {"point": "saddle 3", "what": "Between the two ends of its descents, H16 moves from O6 to Ge5.", "unstable_mode_per_cm": "1370i", "that_mode_mostly_changes": ["O6–H16", "Ge5–H16"], "free_energy_at_25_C_kJ_per_mol": {"ωB97M-V": -26.5, "PBE0-D3(BJ)": -23.4, "r²SCAN-D4": -38.1, "LC-ωPBE-D3(BJ)": -8.1, "ωB97M-V in C-PCM": -35.8}, "energy_without_thermal_terms_by_ωB97M-V_kJ_per_mol": -90.1, "centre": "Si2", "centre's_charge": 1.9, "centre's_neighbours": [{"atoms": "Si2–Ge5", "group": "GeH₄, which leaves", "length_ang": 4.101, "bond_order": 0, "charge": -0.08}, {"atoms": "Si2–O1", "group": "OH", "length_ang": 1.654, "bond_order": 0.72, "charge": -0.95, "hydrogen_bonds_accepted": 0, "angle_from_the_leaving_atom": 131}, {"atoms": "Si2–O3", "group": "OH", "length_ang": 1.647, "bond_order": 0.73, "charge": -0.95, "hydrogen_bonds_accepted": 0, "angle_from_the_leaving_atom": 71}, {"atoms": "Si2–O4", "group": "OH", "length_ang": 1.651, "bond_order": 0.72, "charge": -0.93, "hydrogen_bonds_accepted": 0, "angle_from_the_leaving_atom": 121}, {"atoms": "Si2–O6", "group": "O", "length_ang": 1.612, "bond_order": 0.85, "charge": -1.01, "hydrogen_bonds_accepted": 2, "angle_from_the_leaving_atom": 42}], "other_changing_bonds": [{"atoms": "Ge5–H16", "length_ang": 1.81, "bond_order": 0.59}, {"atoms": "O6–H16", "length_ang": 1.284, "bond_order": 0.34}]}, {"point": "the products' complex", "molecules": "SiH₃O₄⁻ + GeH₄ + 3 H₂O", "free_energy_at_25_C_kJ_per_mol": {"ωB97M-V": -106.1, "PBE0-D3(BJ)": -89.9, "r²SCAN-D4": -102.4, "LC-ωPBE-D3(BJ)": -96.0, "ωB97M-V in C-PCM": -100.9}, "energy_without_thermal_terms_by_ωB97M-V_kJ_per_mol": -170.7, "centre": "Si2", "centre's_charge": 1.88, "centre's_neighbours": [{"atoms": "Si2–Ge5", "group": "GeH₄, which leaves", "length_ang": 4.194, "bond_order": 0, "charge": 0.38}, {"atoms": "Si2–O1", "group": "OH", "length_ang": 1.654, "bond_order": 0.72, "charge": -0.96, "hydrogen_bonds_accepted": 0}, {"atoms": "Si2–O3", "group": "OH", "length_ang": 1.666, "bond_order": 0.69, "charge": -0.94, "hydrogen_bonds_accepted": 0}, {"atoms": "Si2–O4", "group": "OH", "length_ang": 1.665, "bond_order": 0.69, "charge": -0.94, "hydrogen_bonds_accepted": 0}, {"atoms": "Si2–O6", "group": "O", "length_ang": 1.583, "bond_order": 0.96, "charge": -1.09, "hydrogen_bonds_accepted": 2}]}], "barrier": {"at_25_C_kJ_per_mol": {"ωB97M-V": 51.4, "PBE0-D3(BJ)": 59.3, "r²SCAN-D4": 54.9, "LC-ωPBE-D3(BJ)": 55.0, "ωB97M-V in C-PCM": 53.8}, "range_over_the_methods_kJ_per_mol": 7.9, "that_range_as_percent_of_ωB97M-V's_barrier": 15, "by_ωB97M-V_it_runs": "from the reactants' complex to saddle 1", "its_parts_by_ωB97M-V_kJ_per_mol": {"energy_in_a_vacuum": 23.8, "the_continuum": 21.1, "zero_point_energy": -1.8, "thermal_enthalpy": -4.0, "minus_T_times_entropy": 12.3}, "the_same_rise_by_the_structures'_B3LYP-D4_kJ_per_mol": 68.6}, "rates": [{"celsius": 25, "barrier_by_ωB97M-V_kJ_per_mol": 51.4, "log10_of_the_rate_per_second_with_1_mol_per_L_of_etchant": {"ωB97M-V": 3.8, "PBE0-D3(BJ)": 2.4, "r²SCAN-D4": 3.2, "LC-ωPBE-D3(BJ)": 3.2, "ωB97M-V in C-PCM": 3.4}, "log10_of_the_dilute_rate_constant_from_the_separate_reactants_by_ωB97M-V_L_per_mol_s": 6.5}, {"celsius": 80, "barrier_by_ωB97M-V_kJ_per_mol": 53.2, "log10_of_the_rate_per_second_with_1_mol_per_L_of_etchant": {"ωB97M-V": 5.0, "PBE0-D3(BJ)": 3.8, "r²SCAN-D4": 4.5, "LC-ωPBE-D3(BJ)": 4.5, "ωB97M-V in C-PCM": 4.6}}], "net_reaction": {"about": "That bond's reaction with the neutral reagent, between separate molecules in the continuum with no explicit water, each at 1 mol/L but for water, which is pure. Against eight measured equilibria, ωB97M-V's net reactions are 28 kJ/mol (109%) too favourable for the four in which HF replaces a borate's OH, and 6 (47%) off on average for the rest.", "smiles": "O + O[Si](O)(O)[GeH3] >> O[Si](O)(O)O + [GeH4]", "free_energy_at_25_C_kJ_per_mol": {"ωB97M-V": -111.5, "PBE0-D3(BJ)": -96.2, "r²SCAN-D4": -108.9, "LC-ωPBE-D3(BJ)": -103.1, "CCSD(T)": -108.7, "ωB97M-V in C-PCM": -115.7}, "energy_without_thermal_terms_by_ωB97M-V_kJ_per_mol": -97.9}, "starts_in_the_search": 9020, "series": ["Si–GeH₃, with OH or GeH₃ on the centre, in which what changes is the number of GeH₃ groups on the centre", "Si–GeH₃, with H or OH on the centre, in which what changes is the number of OH groups on the centre", "Si–GeH₃, with OH or F on the centre, in which what changes is the number of F groups on the centre", "M(OH)₃–M′H₃, in which what changes is the elements M and M′", "Si(OH)₃–GeH₃ with each etchant"], "structures_ang": {"the separate cluster": ["O -0.523 -1.989 -0.038", "Si 0.410 -0.636 0.072", "O 1.190 -0.722 1.519", "O 1.567 -0.769 -1.092", "Ge -0.868 1.366 -0.151", "H -1.134 -2.079 -0.785", "H 0.675 -0.618 2.335", "H 2.160 -0.019 -1.254", "H -1.792 1.560 1.068", "H -1.745 1.314 -1.419", "H 0.060 2.593 -0.255"], "the reactants' complex": ["O 1.552 0.845 -1.694", "Si 0.148 0.342 -0.965", "O -0.960 0.575 -2.178", "O -0.196 1.092 0.401", "Ge 0.316 -2.012 -0.526", "O 3.598 0.886 0.155", "O -3.501 0.104 -1.213", "O 1.753 1.224 2.137", "O -2.621 0.705 1.298", "H 2.341 0.859 -1.099", "H -1.897 0.401 -1.915", "H -2.595 -0.060 1.892", "H -0.997 -2.599 0.056", "H 1.411 -2.340 0.523", "H 0.650 -2.888 -1.763", "H 3.013 0.971 0.953", "H -3.715 -0.840 -1.266", "H 0.964 1.159 1.503", "H 1.670 0.458 2.726", "H 4.004 0.009 0.233", "H -1.662 0.844 1.001", "H -3.278 0.264 -0.259"], "saddle 1": ["O -0.390 0.225 -2.384", "Si -0.372 -0.989 -1.240", "O -0.491 -2.338 -2.245", "O 1.097 -1.257 -0.540", "Ge -2.304 -1.344 0.100", "O 0.150 0.450 2.619", "O -0.397 1.035 0.169", "O 1.684 2.519 -0.218", "O 2.565 0.314 1.248", "H -0.317 1.086 -1.939", "H 0.221 -2.452 -2.894", "H 1.515 -0.618 0.081", "H -3.106 -2.612 -0.300", "H -1.935 -1.521 1.591", "H -3.295 -0.161 0.022", "H -0.244 -0.417 2.797", "H -1.249 1.487 0.096", "H -0.143 0.678 1.662", "H 0.818 1.984 -0.120", "H 1.922 2.451 -1.155", "H 1.827 0.326 1.900", "H 2.440 1.154 0.750"], "intermediate 1": ["O -1.101 -0.713 1.016", "Si -0.802 -0.676 -0.665", "O 0.638 0.026 -1.268", "O -1.924 -1.248 -1.796", "Ge -1.773 1.650 -0.617", "O -0.076 -2.279 -0.537", "O 2.131 -2.131 1.163", "O 1.926 1.990 0.155", "O 1.202 0.353 2.319", "H -0.944 -1.591 1.403", "H 1.355 -0.619 -1.385", "H -2.521 -0.578 -2.157", "H -1.701 2.488 -1.940", "H -1.120 2.624 0.419", "H -3.293 1.761 -0.251", "H 0.054 -2.729 -1.383", "H 1.921 -1.287 1.614", "H 1.383 -2.249 0.531", "H 1.353 2.772 0.176", "H 1.441 1.346 -0.417", "H 1.527 1.000 1.653", "H 0.325 0.090 1.967"], "saddle 2": ["O -1.058 -0.759 0.872", "Si -0.616 -0.866 -0.737", "O 0.711 0.013 -1.251", "O -1.766 -1.341 -1.835", "Ge -1.848 1.810 -0.949", "O 0.211 -2.342 -0.631", "O 2.461 -2.209 1.068", "O 1.744 1.903 0.508", "O 1.227 -0.050 2.452", "H -1.648 -0.013 1.061", "H 1.493 -0.541 -1.421", "H -2.404 -0.651 -2.069", "H -2.776 2.180 -2.184", "H -0.842 3.030 -1.063", "H -2.781 2.412 0.189", "H -0.326 -3.110 -0.389", "H 2.155 -1.461 1.625", "H 1.712 -2.339 0.447", "H 1.141 2.662 0.540", "H 1.351 1.309 -0.172", "H 1.474 0.713 1.881", "H 0.383 -0.350 2.056"], "intermediate 2": ["O 0.556 -0.457 2.732", "Si -0.649 -0.429 1.631", "O -1.985 -1.064 2.341", "O -1.106 1.071 1.185", "Ge -2.086 -0.838 -2.312", "O 2.931 0.460 1.805", "O -0.135 -1.289 0.324", "O 2.037 0.068 -0.775", "O 0.005 1.966 -1.119", "H 1.445 -0.115 2.448", "H -1.901 -1.911 2.802", "H -0.712 1.445 0.352", "H -2.103 -1.472 -3.780", "H -1.783 0.655 -2.836", "H -3.668 -0.613 -2.244", "H 2.754 0.384 0.838", "H -0.747 -1.276 -0.479", "H 3.037 1.410 1.969", "H 2.553 -0.362 -1.474", "H 1.351 -0.583 -0.499", "H 0.801 1.388 -1.135", "H -0.595 1.560 -1.775"], "saddle 3": ["O -0.827 0.498 2.356", "Si -1.549 -0.226 1.056", "O -2.071 0.911 -0.015", "O -2.967 -0.864 1.610", "Ge -0.112 -1.136 -2.676", "O -0.561 -1.305 0.377", "O 0.167 2.203 -0.964", "O 1.575 1.477 1.318", "O 2.067 -1.132 0.818", "H 0.042 0.914 2.160", "H -1.341 1.435 -0.427", "H -2.912 -1.674 2.137", "H 0.576 0.218 -3.114", "H -1.339 -1.139 -3.662", "H 0.835 -2.162 -3.402", "H -0.421 -1.275 -0.898", "H 0.768 2.009 -0.206", "H 0.468 1.615 -1.678", "H 2.281 1.988 1.740", "H 1.937 0.563 1.170", "H 2.302 -1.650 1.602", "H 1.083 -1.268 0.697"], "the products' complex": ["O -1.485 1.576 0.228", "Si -1.704 0.109 -0.505", "O -2.391 -0.857 0.666", "O -2.916 0.246 -1.638", "Ge 1.405 -0.893 2.125", "O -0.403 -0.488 -1.179", "O 1.846 0.772 -1.387", "O 0.203 -3.039 -0.936", "O 0.666 3.071 -0.585", "H 0.491 3.605 -1.374", "H -1.823 -1.067 1.422", "H -3.744 0.651 -1.343", "H 0.852 0.535 1.996", "H 2.435 -1.154 1.013", "H 2.086 -1.058 3.497", "H -0.042 -2.066 -1.016", "H 0.973 0.256 -1.295", "H 2.418 0.419 -0.688", "H 0.254 -1.908 2.006", "H 0.430 -3.149 -0.001", "H -0.744 2.145 -0.095", "H 1.194 2.293 -0.911"]}, "run_times": ["search by a learned potential (OrbMol-v2) plus a model of solvation, 3 runs (11 to 22 atoms): 26 to 977 s each on 16 vCPUs (AMD EPYC).", "convergence of saddles, with the descents to their ends, by B3LYP-D4 in C-PCM water, in PySCF, 3 runs (22 atoms): 276 to 514 s each on 8 vCPUs (AMD EPYC, Intel Xeon).", "relaxation of the lowest candidates by B3LYP-D4 in C-PCM water, in PySCF, 5 runs (22 atoms): 50 to 334 s each on 8 vCPUs (AMD EPYC).", "vibrations by B3LYP-D4 in C-PCM water, in PySCF, 7 runs (22 atoms): 428 to 557 s each on 16 vCPUs (AMD EPYC, Intel Xeon).", "relaxation of the lowest candidates by B3LYP-D4 in C-PCM water, in PySCF, 5 runs (3 to 11 atoms): 17 to 118 s each on 4 vCPUs (AMD EPYC).", "vibrations by B3LYP-D4 in C-PCM water, in PySCF, 5 runs (3 to 11 atoms): 7 to 237 s each on 4 vCPUs (AMD EPYC, Intel Xeon).", "search by a learned potential (OrbMol-v2) plus a model of solvation, 3 runs (3 to 9 atoms): 10 to 208 s each on 4 vCPUs (AMD EPYC).", "def2-TZVPD single points in PySCF, in four functionals in SMD water, and in ωB97M-V also in C-PCM and a vacuum, 12 runs (3 to 22 atoms): 18 to 531 s each on 4 vCPUs (AMD EPYC, Intel Xeon)."]}